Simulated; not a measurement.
{"formula": "WICl3", "space_group": "C2/m", "property": "relaxed structure and formation energy", "method": {"name": "r²SCAN+U+rVV10 (U = 3 eV on W)", "program": "dft", "known_error": "On oxides and halides with a U in our tests, it missed measured formation enthalpies by 0.03 eV per atom and volumes by 2% on average. Its competing phases and elements may have used any of our builds. Put on one zero, their energies agreed within 0.13 meV per atom in nine of ten, but about one magnetic run in fifty ended in another state."}, "notes": ["The values with spin–orbit coupling rest on a further run, with no atom moved and the spins started along c. All the others leave it out.", "The hull is built from a list of measured and predicted phases of these elements, in the same method. Most of those were relaxed by a learned potential and then loosely by DFT, which in a few left the potential's cell as it was.", "The energies of the metals with a U, and of O₂, F₂ and Cl₂, each have a shift that is fitted to measured formation enthalpies.", "A label such as Cl1 counts that element's sites, in the structure's order.", "The formation energy is relative to W's fitted energy, solid I₂ and Cl₂'s fitted energy.", "Our list of phases has no other structure of this formula, so none was compared.", "Its gap is called direct or indirect in the zone of the magnetic cell, which is twice as large as the crystal's primitive cell and folds its bands.", "The formation energy isn't corrected for spin–orbit coupling.", "The magnetic orders were compared without spin–orbit coupling, which is strong on W, and can change which is lowest.", "r²SCAN+U+rVV10 can choose the wrong magnetic order, or give one to a crystal that really has none.", "With a U, an order of the d orbitals can distort a crystal far more than it really does."], "caution": "Some of these results are doubtful; see the notes after them.", "values": {"formation_energy_eV_per_atom": -0.752, "energy_above_hull_meV_per_atom": 116, "band_gap_eV": 1.2, "gap_is_direct": false, "least_direct_gap_eV": 1.23, "density_g_per_cm3": 4.87, "volume_Å3_per_atom": 28.42, "magnetic_order": "antiferromagnetic", "kind_of_order_is_decided_in_this_method": true, "net_moment_μB_per_formula_unit": 0.0, "band_gap_with_spin_orbit_eV": 1.2, "dimensions_of_bonding": 1, "is_polar": false, "nearest_neighbours_Å": {"W–Cl": 2.32, "W–I": 2.78}, "neighbours": {"W": "4 Cl (2 at 2.32, 1 at 2.44 and 1 at 2.52 Å) and 2 I at 2.78 and 2.79 Å [WCl₄I₂ octahedron]", "I": "2 W at 2.78 and 2.79 Å (92° apart)", "Cl1": "2 W at 2.44 and 2.52 Å (93° apart)", "Cl2": "1 W at 2.32 Å"}, "shortest_distances_of_other_pairs_Å": {"W–W": 3.59}, "lowest_mixture_of_other_formulas": [{"formula": "WCl3", "space_group": "R-3", "share_of_atoms": 0.8, "formation_energy_eV_per_atom": -1.085}, {"formula": "I2", "share_of_atoms": 0.2}], "energy_above_that_mixture_meV_per_atom": 116}, "structure": {"cell": {"a": 12.141, "b": 8.112, "c": 7.601, "beta": 130.59}, "sites": [["W", "4i", 0.0009, 0, -0.235], ["I", "4i", 0.2095, 0, 0.7164], ["Cl", "4i", 0.1856, 0, 0.1868], ["Cl", "8j", 0.0039, 0.2861, 0.2459]], "relaxed_in": "r²SCAN+U+rVV10 (U = 3 eV on W)", "before_relaxation": {"source": "a calculated one from the Open Quantum Materials Database", "space_group": "C2/m", "cell": {"a": 13.083, "b": 6.928, "c": 8.576, "beta": 129.91}, "sites": [["W", "4g", 0, 0.1911, 0], ["I", "4i", 0.3104, 0, 0.8352], ["Cl", "4i", 0.197, 0, 0.171], ["Cl", "8j", 0.0217, 0.2267, 0.288]]}}, "notes_on_the_results": {"notes": ["DFT reaches this structure both by itself and after a learned potential has taken the relaxation's first steps. No distortion of lower symmetry was looked for, except any that an order of spins or orbitals brings, so the crystal may be unstable against one.", "Through its 2 I and 4 Cl, W shares edges with 2 W.", "The strongest bonds, judged by their lengths, form chains, and the shortest contact between those is Cl–Cl at 3.47 Å.", "Occupations of the d shells' natural orbitals, out of 1 for each spin, with U = 3 eV on W: W, majority 0.98 × 2, 0.46, 0.40, 0.31 and minority 0.39, 0.35, 0.21, 0.17, 0.09.", "The electrons with a U may settle in several states, and this is the lowest that a search found in this cell. The orbitals with a U have less symmetry than the starting structure, and the atoms were free to follow.", "A U works against bonds between atoms of Mo or W, and favours moments in their place. In our tests the U stretched the Mo–Mo pairs of four halides 0.6 to 0.7 Å beyond their measured lengths, which r²SCAN alone missed by 0.2 to 0.3. It stretched two other crystals' by 0.2, and left several as they were. In this crystal, atoms of Mo or W have moments, and their polyhedra share edges or faces. Not all such neighbours really bond. But if these do, their moments, their couplings and the gap may be false, and a form with shorter bonds may be more stable.", "The gap in r²SCAN+U+rVV10 may be too narrow, but a U on Mo or W can also open a gap in a crystal that is really a metal."]}, "run_times": {"relaxation_and_ground_state": ["The learned potential PET-MAD, first guess at the structure, which DFT may not use (10 atoms): 27 s on 4 vCPUs (AMD EPYC).", "r²SCAN+U+rVV10 single point, 9 runs (10 atoms): from 14 s (72 k-points, light settings) to 34 s (45 k-points, spin-polarised) on 4 vCPUs (Intel Xeon), summing to 3.6 min.", "r²SCAN+U+rVV10 single point, 37 runs (spin-polarised): from 7 s (10 atoms, 72 k-points, light settings) to 57 s (20 atoms, 32 k-points, light settings) on 16 vCPUs, summing to 13 min.", "r²SCAN+U+rVV10 search for the lowest filling of the orbitals, 6 runs (spin-polarised, light settings): from 94 s (10 atoms, 12 k-points) to 8.6 min (10 atoms, 2×2×2 k-mesh) on 4 vCPUs (Intel Xeon), summing to 28 min.", "r²SCAN+U+rVV10 single point, 7 runs (10 atoms, spin-polarised): from 42 s to 7.8 min (both of those: 45 k-points) on 4 vCPUs (Intel Xeon), summing to 21 min.", "r²SCAN+U+rVV10 single point, 5 runs (spin-polarised, light settings): from 25 s (10 atoms, 100 k-points) to 40 s (20 atoms, 64 k-points) on 16 vCPUs, summing to 2.8 min.", "r²SCAN+U+rVV10 relaxation, 27 runs: from 9 s (10 atoms, 72 k-points, 8 steps) to 3.0 min (20 atoms, 24 k-points, spin-polarised, 14 steps) on 16 vCPUs, summing to 22 min.", "r²SCAN+U+rVV10 single point with band energies, 4 runs (20 atoms, spin-polarised): from 7 s (12 k-points, bands at 12 k-points) to 1.7 min (80 k-points, bands at 88 k-points) on 16 vCPUs, summing to 2.9 min.", "r²SCAN+U+rVV10+SOC single point with band energies (20 atoms, 12 k-points, bands at 12 k-points): 73 s on 16 vCPUs (Intel Xeon).", "Together these used 15 vCPU-hours."]}}